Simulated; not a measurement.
{"formula": "Na3Al2As3", "space_group": "Cmcm", "property": "relaxed structure and formation energy", "method": {"name": "r²SCAN", "program": "dft", "known_error": "On compounds other than oxides and halides in our tests, it missed measured formation enthalpies by 0.06 eV per atom and volumes by 1.6% on average. Its competing phases and elements may have used any of our builds. Put on one zero, their energies agreed within 0.13 meV per atom in nine of ten, but about one magnetic run in fifty ended in another state."}, "notes": ["A learned potential took the relaxation's first steps, and DFT finished it. No distortion of lower symmetry was looked for, except any that an order of spins or orbitals brings, so the crystal may be unstable against one.", "The hull is built from a list of measured and predicted phases of these elements, in the same method. Most of those were relaxed by a learned potential and then loosely by DFT, which in a few left the potential's cell as it was.", "A label such as Na1 counts that element's sites, in the structure's order.", "The formation energy is relative to bcc Na, fcc Al and black As (not its usual form).", "Our list of phases has no other structure of this formula, so none was compared.", "The gap in r²SCAN is typically 20 to 30% too narrow, by our tests."], "structure": {"cell": {"a": 17.953, "b": 6.938, "c": 6.002}, "sites": [["Na", "4c", 0, 0.1229, 0.25], ["Na", "8g", 0.1865, 0.8502, 0.25], ["Al", "8e", 0.4131, 0, 0], ["As", "4c", 0, 0.6987, 0.25], ["As", "8g", 0.152, 0.2827, 0.25]], "relaxed_in": "r²SCAN", "before_relaxation": {"source": "a guess, made by putting other elements into another crystal's structure, and relaxing or resizing it with learned potentials", "space_group": "Cmcm", "cell": {"a": 17.902, "b": 6.928, "c": 5.989}, "sites": [["Na", "4c", 0, 0.1243, 0.25], ["Na", "8g", 0.186, 0.8488, 0.25], ["Al", "8e", 0.4121, 0, 0], ["As", "4c", 0, 0.697, 0.25], ["As", "8g", 0.1527, 0.2804, 0.25]]}}, "values": {"formation_energy_eV_per_atom": -0.654, "energy_above_hull_meV_per_atom": 0, "cohesive_energy_eV_per_atom": 3.03, "band_gap_eV": 1.83, "gap_is_direct": true, "least_direct_gap_eV": 1.83, "density_g_per_cm3": 3.09, "volume_Å3_per_atom": 23.37, "magnetic_order": "none", "dimensions_of_bonding": 3, "is_polar": false, "nearest_neighbours_Å": {"Al–As": 2.43, "Na–As": 2.94}, "neighbours": {"Na1": "5 As (1 at 2.94, 2 at 2.95 and 2 at 3.25 Å) [NaAs₅ square pyramid]", "Na2": "5 As at 2.94 to 3.51 Å and 2 Al at 3.37 Å [1 more As at 3.99 Å]", "Al": "4 As (2 at 2.43 and 2 at 2.57 Å) and 2 Al at 3.00 Å [AlAs₄ tetrahedron, angles 105 to 122°]", "As1": "4 Al at 2.57 Å and 5 Na (1 at 2.94, 2 at 3.25 and 2 at 3.51 Å)", "As2": "2 Al at 2.43 Å (76° apart) and 5 Na at 2.94 to 3.20 Å"}, "shortest_distances_of_other_pairs_Å": {"Na–Na": 3.45}, "lowest_mixture_of_other_formulas": [{"formula": "Na3AlAs2", "space_group": "Ibam", "share_of_atoms": 0.75, "formation_energy_eV_per_atom": -0.661, "structure_is_from": "the Materials Project"}, {"formula": "AlAs", "space_group": "F-43m", "share_of_atoms": 0.25, "formation_energy_eV_per_atom": -0.626, "structure_is_from": "the Materials Project"}], "energy_above_that_mixture_meV_per_atom": -1}, "notes_on_the_results": {"notes": ["Through its 5 As, Na1 shares edges with 8 Na and 4 Al, and corners with 4 Na (Na–As–Na 135 to 167°) and 8 Al. Through its 5 As, Na2 shares edges with 7 Na and 2 Al, and corners with 6 Na (Na–As–Na 88 to 167°) and 8 Al. Through its 4 As, Al shares edges with 4 Na and 3 Al, and corners with 12 Na and 2 Al (Al–As–Al 115°).", "The relaxed crystal is itself among the listed phases, one built by analogy with a form of K₃Al₂As₃.", "No moments survive from a start with parallel spins.", "The band gap is direct, at the zone-boundary point k = (1, 0, 0). Here k is in the reciprocal axes of the conventional cell."]}, "run_times": {"relaxation_and_ground_state": ["The learned potential PET-MAD, first guess at the structure, which DFT may not use (16 atoms): 21 s on 4 vCPUs (AMD EPYC).", "r²SCAN single point, 2 runs (16 atoms): 18 s (24 k-points, spin-polarised) and 24 s (120 k-points) on 4 vCPUs (Intel Xeon).", "r²SCAN relaxation (16 atoms, 24 k-points, 5 steps): 19 s on 4 vCPUs (Intel Xeon).", "r²SCAN single point with band energies (16 atoms, 24 k-points, bands at 45 k-points): 8 s on 16 vCPUs (Intel Xeon).", "r²SCAN single point with band energies (16 atoms, 24 k-points, bands at 4 k-points): 12 s on 4 vCPUs (Intel Xeon).", "Together these used 8.4 vCPU-minutes."]}}